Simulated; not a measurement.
{"formula": "Sr2MgSe3", "space_group": "Pnma", "property": "spin–orbit splittings at the band edges", "method": {"name": "r²SCAN with spin–orbit coupling", "program": "dft", "known_error": "In our tests on 11 semiconductors with no atom heavier than tellurium, r²SCAN's split-off energies were typically 5% under the measured ones (in Carrier and Wei, arXiv:cond-mat/0403409), while its gaps are usually too narrow, and its spin splittings have had only one test against measurement (Sakano et al., arXiv:1205.3005)."}, "notes": ["The bands, and so the gap, were made self-consistent with spin–orbit coupling, with no atom moved.", "The crystal has an inversion, which with time reversal keeps every level twofold, so no band's spins are split.", "The remaining notes are on the crystal's structure and ground state.", "The gap in r²SCAN+rVV10 is typically 20 to 30% too narrow, by our tests."], "caution": "Some of these results are doubtful; see the notes after them.", "values": {"r²SCAN_gap_without_the_coupling_eV": 2.69, "r²SCAN_gap_with_the_coupling_eV": 2.62, "valence_top_at": "Γ", "conduction_bottom_at": "Γ", "valence_spin_splitting_meV": 0, "valence_spin_splitting_coefficient_α_eV_Å": 0, "conduction_spin_splitting_meV": 0, "conduction_spin_splitting_coefficient_α_eV_Å": 0}, "structure": {"cell": {"a": 8.917, "b": 4.284, "c": 17.207}, "sites": [["Sr", "4c", 0.0823, 0.25, 0.2161], ["Sr", "4c", 0.2276, 0.25, 0.9564], ["Mg", "4c", 0.1161, 0.25, 0.6293], ["Se", "4c", 0.0272, 0.25, 0.404], ["Se", "4c", 0.1787, 0.25, 0.774], ["Se", "4c", 0.3768, 0.25, 0.5724]], "relaxed_in": "r²SCAN+rVV10", "starting_structure": "a calculated one from the Alexandria database"}, "ground_state": {"method": "r²SCAN+rVV10", "program": "dft", "energy_above_hull_meV_per_atom": 55, "magnetic_order": "none"}, "notes_on_the_results": {"notes": ["Without the coupling, the valence edge at Γ has three levels within 314 meV. With it, the second pair of levels there lies 191 meV lower than the first, and the third 376 meV lower. The closest fit to one threefold level has a split-off energy of 167 meV. That doesn't count as a value, since levels so far apart may be unrelated, and fit by chance.", "Without the coupling, the conduction edge isn't a threefold level that lies clear of the other bands, so it gets no split-off energy."]}, "run_times": {"this_property": ["r²SCAN single point (24 atoms, 16 k-points): 22 s on 4 vCPUs (AMD EPYC).", "r²SCAN single point (24 atoms, 72 k-points): 17 s on 16 vCPUs (AMD EPYC).", "r²SCAN single point with band energies (24 atoms, 16 k-points, bands at 32 k-points): 14 s on 16 vCPUs (AMD EPYC).", "r²SCAN single point with band energies (24 atoms, 16 k-points, bands at 4 k-points): 23 s on 4 vCPUs (AMD EPYC).", "r²SCAN+SOC single point with band energies (24 atoms, 16 k-points, with a search for the band edges over many further k-points): 29 s on 16 vCPUs (AMD EPYC).", "Together these used 19 vCPU-minutes."]}}